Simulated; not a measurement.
{"formula": "Sc6Ni5Cu", "space_group": "Cmmm", "property": "electric field gradients and quadrupole couplings", "method": {"name": "r²SCAN", "program": "our DFT code", "known_error": "In our tests on 74 crystals, 83 quadrupole couplings of various elements lay typically 10% from the measured ones, and within 25% four times in five, though small ones can be far off."}, "notes": ["The gradients are for atoms at rest. Vzz is the tensor's principal value of largest size. A coupling is the size of eQVzz/h, for the isotope's tabulated quadrupole moment Q (Stone, IAEA, INDC(NDS)-0833, 2021). A site's number counts its element's sites in the structure's order."], "caution": "Some of these results are doubtful; see the notes after them.", "structure": {"cell": {"a": 4.472, "b": 13.416, "c": 6.318}, "sites": [["Sc", "4k", 0, 0, 0.2457], ["Sc", "8n", 0, 0.3317, 0.2477], ["Ni", "2b", 0.5, 0, 0], ["Ni", "4i", 0, 0.1664, 0], ["Ni", "4j", 0, 0.1673, 0.5], ["Cu", "2c", 0.5, 0, 0.5]], "relaxed_in": "r²SCAN", "starting_structure": "a calculated one from the Alexandria database"}, "values": {"sites": {"Sc1": {"Vzz_1e21_V_per_m2": -0.32, "asymmetry": 0.32, "isotope": "45Sc", "quadrupole_coupling_size_MHz": 1.71, "highest_NQR_line_MHz": 0.362}, "Sc2": {"Vzz_1e21_V_per_m2": 0.26, "asymmetry": 0.01, "isotope": "45Sc", "quadrupole_coupling_size_MHz": 1.38, "highest_NQR_line_MHz": 0.296}, "Ni1": {"Vzz_1e21_V_per_m2": 0.4, "asymmetry": 0.89, "isotope": "61Ni", "quadrupole_coupling_size_MHz": 1.55, "highest_NQR_line_MHz": 0.874}, "Ni2": {"Vzz_1e21_V_per_m2": -0.29, "asymmetry": 0.24, "isotope": "61Ni", "quadrupole_coupling_size_MHz": 1.15, "highest_NQR_line_MHz": 0.582}, "Ni3": {"Vzz_1e21_V_per_m2": 0.07, "asymmetry": 0.39, "isotope": "61Ni", "quadrupole_coupling_size_MHz": 0.289, "highest_NQR_line_MHz": 0.148}, "Cu": {"Vzz_1e21_V_per_m2": -0.22, "asymmetry": 0.55, "Vzz_axis": "along c", "isotope": "63Cu", "quadrupole_coupling_size_MHz": 1.15, "highest_NQR_line_MHz": 0.605}}}, "ground_state": {"method": "r²SCAN", "program": "our DFT code", "energy_above_hull_meV_per_atom": 3, "magnetic_order": "none"}, "notes_on_the_results": {"notes": ["At Cu, a coarser mesh of k-points changes the gradient by 20%.", "By Löwdin's projections, Cu's d orbitals hold 9.69 electrons, and dxy + dx²−y² − (dxz + dyz)/2 − dz² is 0.00, with z along the axis of Vzz. These counts move charge from anions to cations, so they compare only between sites with like neighbours, and to about 0.03 electron. A positive imbalance makes Vzz more positive, but uneven p orbitals, which aren't counted, often outweigh it.", "The gradient at Ni1, Ni2 and Ni3 is less sure than the known error says. In our repeats of gradients over 0.3 × 10²¹ V/m² that passed our other checks, our DFT code's and VASP's sizes differed by over a quarter at 17 of 48 sites of Ni and 12 of 44 of Ir, against 4% of all others.", "At Sc1, Sc2, Ni1, Ni2 and Ni3, a coarser mesh of k-points may change the gradient by up to a quarter, or by 0.04 × 10²¹ V/m² where it is small.", "Where the asymmetry is near 1, Vzz's sign and axis say little."]}, "run_times": {"this_property": ["Our DFT code, r²SCAN single point with electric field gradients, 2 runs (12 atoms): 13 s (480 k-points) and 26 s (960 k-points) on 16 vCPUs (AMD EPYC).", "Our DFT code, r²SCAN single point (12 atoms, 480 k-points): 28 s on 16 vCPUs (AMD EPYC).", "Together these used 18 vCPU-minutes."]}}